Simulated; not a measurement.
{"series": "Monolayers of α-In₂Se₃'s type, with S and X", "what_changes": "the element X", "about": "These values are gathered from the members' own records, and the series may have further members that aren't given here. A pair of members is compared in the methods that have both. The methods disagree on it if two put it in opposite orders, each by more than any stated margin, and it's otherwise too close to tell if one is within that margin. Signs are counted likewise. A percentage is null where the mean size is within the margin. Agreement between methods doesn't show that they're right.", "quantities": [{"quantity": "the size of the polarisation, in pC/m", "methods_and_checks": ["Plane-wave PAW DFT in VASP, for free-standing layers with static nuclei, each in its method's own structure. Any values in HSE06 or the RPA are instead single points on the r²SCAN+rVV10 structures. Each layer's type of structure is assumed, and it may never have been made in that form. The cell is hexagonal, with 5 atoms. In the polar form the planes are stacked as AbBcA from the bottom, so that the lower metal is fourfold and the upper one sixfold, and reversal swaps those. The polar shift is the middle anion's height over the metals' mean. A metal counts as sixfold if its second distance to that anion is under 1.38 times its first, unless both metals' are over 1.3 times and they have slid over 0.3 of the lattice constant from the stacking AbCaB. The barrier is the top of the path over the polar form, with that form's lattice held. Polarisations, energies and gaps weren't checked against measurements. r²SCAN+rVV10's polar displacements are 21% off those measured in bulk crystals."], "members": [{"member": "Ga₂S₃", "r²SCAN+rVV10": 14.13, "r²SCAN": 13.96, "PBEsol": 13.09, "LDA": 13.41, "HSE06": 14.72}, {"member": "In₂S₃", "note": "In r²SCAN+rVV10, r²SCAN, PBEsol and LDA another form lies lower. In r²SCAN+rVV10, PBEsol and LDA its path has a deeper well, and so a climb that is greater than the barrier.", "r²SCAN+rVV10": 14.51, "r²SCAN": 14.35, "PBEsol": 13.28, "LDA": 13.56, "HSE06": 14.98}], "agreement": {"margin": 0.1, "all methods": {"on_each_member's_sign": {"agree": 2, "disagree": 0}, "on_each_pair's_order": {"agree": 1, "disagree": 0}}, "r²SCAN against r²SCAN+rVV10": {"on_each_member's_sign": {"agree": 2, "disagree": 0}, "on_each_pair's_order": {"agree": 1, "disagree": 0}, "mean_difference": -0.165, "mean_absolute_difference_as_percent_of_the_mean_size": 1.2, "mean_absolute_difference_in_changes_between_members_as_percent_of_their_mean_size": 2.6}, "PBEsol against r²SCAN+rVV10": {"on_each_member's_sign": {"agree": 2, "disagree": 0}, "on_each_pair's_order": {"agree": 1, "disagree": 0}, "mean_difference": -1.14, "mean_absolute_difference_as_percent_of_the_mean_size": 7.9, "mean_absolute_difference_in_changes_between_members_as_percent_of_their_mean_size": 50.0}, "LDA against r²SCAN+rVV10": {"on_each_member's_sign": {"agree": 2, "disagree": 0}, "on_each_pair's_order": {"agree": 1, "disagree": 0}, "mean_difference": -0.835, "mean_absolute_difference_as_percent_of_the_mean_size": 5.8, "mean_absolute_difference_in_changes_between_members_as_percent_of_their_mean_size": 60.5}, "HSE06 against r²SCAN+rVV10": {"on_each_member's_sign": {"agree": 2, "disagree": 0}, "on_each_pair's_order": {"agree": 1, "disagree": 0}, "mean_difference": 0.53, "mean_absolute_difference_as_percent_of_the_mean_size": 3.7, "mean_absolute_difference_in_changes_between_members_as_percent_of_their_mean_size": 31.6}}}, {"quantity": "the barrier to uniform reversal with the lattice held, in meV per cell", "methods_and_checks": ["Plane-wave PAW DFT in VASP, for free-standing layers with static nuclei, each in its method's own structure. Any values in HSE06 or the RPA are instead single points on the r²SCAN+rVV10 structures. Each layer's type of structure is assumed, and it may never have been made in that form. The cell is hexagonal, with 5 atoms. In the polar form the planes are stacked as AbBcA from the bottom, so that the lower metal is fourfold and the upper one sixfold, and reversal swaps those. The polar shift is the middle anion's height over the metals' mean. A metal counts as sixfold if its second distance to that anion is under 1.38 times its first, unless both metals' are over 1.3 times and they have slid over 0.3 of the lattice constant from the stacking AbCaB. The barrier is the top of the path over the polar form, with that form's lattice held. Polarisations, energies and gaps weren't checked against measurements. r²SCAN+rVV10's polar displacements are 21% off those measured in bulk crystals."], "members": [{"member": "Ga₂S₃", "r²SCAN+rVV10": 92.32, "r²SCAN": 75.21, "PBEsol": 119.91, "LDA": 127.86, "HSE06": 75.04}, {"member": "In₂S₃", "note": "In r²SCAN+rVV10, r²SCAN, PBEsol and LDA another form lies lower. In r²SCAN+rVV10, PBEsol and LDA its path has a deeper well, and so a climb that is greater than the barrier.", "r²SCAN+rVV10": 24.6, "r²SCAN": 40.5, "PBEsol": 29.7, "LDA": 27.21, "HSE06": 52.44}], "agreement": {"margin": 0.5, "all methods": {"on_each_member's_sign": {"agree": 2, "disagree": 0}, "on_each_pair's_order": {"agree": 1, "disagree": 0}}, "r²SCAN against r²SCAN+rVV10": {"on_each_member's_sign": {"agree": 2, "disagree": 0}, "on_each_pair's_order": {"agree": 1, "disagree": 0}, "mean_difference": -0.605, "mean_absolute_difference_as_percent_of_the_mean_size": 28.2, "mean_absolute_difference_in_changes_between_members_as_percent_of_their_mean_size": 48.7}, "PBEsol against r²SCAN+rVV10": {"on_each_member's_sign": {"agree": 2, "disagree": 0}, "on_each_pair's_order": {"agree": 1, "disagree": 0}, "mean_difference": 16.3, "mean_absolute_difference_as_percent_of_the_mean_size": 28.0, "mean_absolute_difference_in_changes_between_members_as_percent_of_their_mean_size": 33.2}, "LDA against r²SCAN+rVV10": {"on_each_member's_sign": {"agree": 2, "disagree": 0}, "on_each_pair's_order": {"agree": 1, "disagree": 0}, "mean_difference": 19.1, "mean_absolute_difference_as_percent_of_the_mean_size": 32.6, "mean_absolute_difference_in_changes_between_members_as_percent_of_their_mean_size": 48.6}, "HSE06 against r²SCAN+rVV10": {"on_each_member's_sign": {"agree": 2, "disagree": 0}, "on_each_pair's_order": {"agree": 1, "disagree": 0}, "mean_difference": 5.28, "mean_absolute_difference_as_percent_of_the_mean_size": 38.6, "mean_absolute_difference_in_changes_between_members_as_percent_of_their_mean_size": 66.6}}}, {"quantity": "the energy with sixfold metals and the middle anion centred (AbCaB) over the polar form's, on that form's lattice, in meV per cell", "methods_and_checks": ["Plane-wave PAW DFT in VASP, for free-standing layers with static nuclei, each in its method's own structure. Any values in HSE06 or the RPA are instead single points on the r²SCAN+rVV10 structures. Each layer's type of structure is assumed, and it may never have been made in that form. The cell is hexagonal, with 5 atoms. In the polar form the planes are stacked as AbBcA from the bottom, so that the lower metal is fourfold and the upper one sixfold, and reversal swaps those. The polar shift is the middle anion's height over the metals' mean. A metal counts as sixfold if its second distance to that anion is under 1.38 times its first, unless both metals' are over 1.3 times and they have slid over 0.3 of the lattice constant from the stacking AbCaB. The barrier is the top of the path over the polar form, with that form's lattice held. Polarisations, energies and gaps weren't checked against measurements. r²SCAN+rVV10's polar displacements are 21% off those measured in bulk crystals."], "members": [{"member": "Ga₂S₃", "r²SCAN+rVV10": 437.73, "r²SCAN": 489.74, "PBEsol": 339.54, "LDA": 324.22, "HSE06": 488.29}, {"member": "In₂S₃", "note": "In r²SCAN+rVV10, r²SCAN, PBEsol and LDA another form lies lower. In r²SCAN+rVV10, PBEsol and LDA its path has a deeper well, and so a climb that is greater than the barrier.", "r²SCAN+rVV10": 16.7, "r²SCAN": 77.23, "PBEsol": 15.71, "LDA": -12.18, "HSE06": 130.22}], "agreement": {"margin": 0.5, "all methods": {"on_each_member's_sign": {"agree": 1, "disagree": 1}, "on_each_pair's_order": {"agree": 1, "disagree": 0}}, "r²SCAN against r²SCAN+rVV10": {"on_each_member's_sign": {"agree": 2, "disagree": 0}, "on_each_pair's_order": {"agree": 1, "disagree": 0}, "mean_difference": 56.3, "mean_absolute_difference_as_percent_of_the_mean_size": 24.8, "mean_absolute_difference_in_changes_between_members_as_percent_of_their_mean_size": 2.0}, "PBEsol against r²SCAN+rVV10": {"on_each_member's_sign": {"agree": 2, "disagree": 0}, "on_each_pair's_order": {"agree": 1, "disagree": 0}, "mean_difference": -49.6, "mean_absolute_difference_as_percent_of_the_mean_size": 21.8, "mean_absolute_difference_in_changes_between_members_as_percent_of_their_mean_size": 23.1}, "LDA against r²SCAN+rVV10": {"on_each_member's_sign": {"agree": 1, "disagree": 1}, "on_each_pair's_order": {"agree": 1, "disagree": 0}, "mean_difference": -71.2, "mean_absolute_difference_as_percent_of_the_mean_size": 31.3, "mean_absolute_difference_in_changes_between_members_as_percent_of_their_mean_size": 20.1}, "HSE06 against r²SCAN+rVV10": {"on_each_member's_sign": {"agree": 2, "disagree": 0}, "on_each_pair's_order": {"agree": 1, "disagree": 0}, "mean_difference": 82.0, "mean_absolute_difference_as_percent_of_the_mean_size": 36.1, "mean_absolute_difference_in_changes_between_members_as_percent_of_their_mean_size": 15.0}}}, {"quantity": "the polar shift, in Å", "methods_and_checks": ["Plane-wave PAW DFT in VASP, for free-standing layers with static nuclei, each in its method's own structure. Any values in HSE06 or the RPA are instead single points on the r²SCAN+rVV10 structures. Each layer's type of structure is assumed, and it may never have been made in that form. The cell is hexagonal, with 5 atoms. In the polar form the planes are stacked as AbBcA from the bottom, so that the lower metal is fourfold and the upper one sixfold, and reversal swaps those. The polar shift is the middle anion's height over the metals' mean. A metal counts as sixfold if its second distance to that anion is under 1.38 times its first, unless both metals' are over 1.3 times and they have slid over 0.3 of the lattice constant from the stacking AbCaB. The barrier is the top of the path over the polar form, with that form's lattice held. Polarisations, energies and gaps weren't checked against measurements. r²SCAN+rVV10's polar displacements are 21% off those measured in bulk crystals."], "members": [{"member": "Ga₂S₃", "r²SCAN+rVV10": 0.323, "r²SCAN": 0.323, "PBEsol": 0.335, "LDA": 0.335}, {"member": "In₂S₃", "note": "In r²SCAN+rVV10, r²SCAN, PBEsol and LDA another form lies lower. In r²SCAN+rVV10, PBEsol and LDA its path has a deeper well, and so a climb that is greater than the barrier.", "r²SCAN+rVV10": 0.377, "r²SCAN": 0.378, "PBEsol": 0.391, "LDA": 0.39}], "agreement": {"margin": 0.01, "all methods": {"on_each_member's_sign": {"agree": 2, "disagree": 0}, "on_each_pair's_order": {"agree": 1, "disagree": 0}}, "r²SCAN against r²SCAN+rVV10": {"on_each_member's_sign": {"agree": 2, "disagree": 0}, "on_each_pair's_order": {"agree": 1, "disagree": 0}, "mean_difference": 0.0005, "mean_absolute_difference_as_percent_of_the_mean_size": 0.1, "mean_absolute_difference_in_changes_between_members_as_percent_of_their_mean_size": 1.9}, "PBEsol against r²SCAN+rVV10": {"on_each_member's_sign": {"agree": 2, "disagree": 0}, "on_each_pair's_order": {"agree": 1, "disagree": 0}, "mean_difference": 0.013, "mean_absolute_difference_as_percent_of_the_mean_size": 3.7, "mean_absolute_difference_in_changes_between_members_as_percent_of_their_mean_size": 3.7}, "LDA against r²SCAN+rVV10": {"on_each_member's_sign": {"agree": 2, "disagree": 0}, "on_each_pair's_order": {"agree": 1, "disagree": 0}, "mean_difference": 0.0125, "mean_absolute_difference_as_percent_of_the_mean_size": 3.6, "mean_absolute_difference_in_changes_between_members_as_percent_of_their_mean_size": 1.9}}}, {"quantity": "the gap, in eV", "methods_and_checks": ["Plane-wave PAW DFT in VASP, for free-standing layers with static nuclei, each in its method's own structure. Any values in HSE06 or the RPA are instead single points on the r²SCAN+rVV10 structures. Each layer's type of structure is assumed, and it may never have been made in that form. The cell is hexagonal, with 5 atoms. In the polar form the planes are stacked as AbBcA from the bottom, so that the lower metal is fourfold and the upper one sixfold, and reversal swaps those. The polar shift is the middle anion's height over the metals' mean. A metal counts as sixfold if its second distance to that anion is under 1.38 times its first, unless both metals' are over 1.3 times and they have slid over 0.3 of the lattice constant from the stacking AbCaB. The barrier is the top of the path over the polar form, with that form's lattice held. Polarisations, energies and gaps weren't checked against measurements. r²SCAN+rVV10's polar displacements are 21% off those measured in bulk crystals."], "members": [{"member": "Ga₂S₃", "r²SCAN+rVV10": 2.18, "r²SCAN": 2.205, "PBEsol": 1.75, "PBEsol with spin–orbit coupling": 1.75, "LDA": 1.687, "HSE06": 2.755}, {"member": "In₂S₃", "note": "In r²SCAN+rVV10, r²SCAN, PBEsol and LDA another form lies lower. In r²SCAN+rVV10, PBEsol and LDA its path has a deeper well, and so a climb that is greater than the barrier.", "r²SCAN+rVV10": 1.622, "r²SCAN": 1.616, "PBEsol": 1.179, "PBEsol with spin–orbit coupling": 1.177, "LDA": 1.138, "HSE06": 2.081}], "agreement": {"margin": 0.02, "all methods": {"on_each_member's_sign": {"agree": 2, "disagree": 0}, "on_each_pair's_order": {"agree": 1, "disagree": 0}}, "r²SCAN against r²SCAN+rVV10": {"on_each_member's_sign": {"agree": 2, "disagree": 0}, "on_each_pair's_order": {"agree": 1, "disagree": 0}, "mean_difference": 0.0095, "mean_absolute_difference_as_percent_of_the_mean_size": 0.8, "mean_absolute_difference_in_changes_between_members_as_percent_of_their_mean_size": 5.6}, "PBEsol against r²SCAN+rVV10": {"on_each_member's_sign": {"agree": 2, "disagree": 0}, "on_each_pair's_order": {"agree": 1, "disagree": 0}, "mean_difference": -0.437, "mean_absolute_difference_as_percent_of_the_mean_size": 23.0, "mean_absolute_difference_in_changes_between_members_as_percent_of_their_mean_size": 2.3}, "PBEsol with spin–orbit coupling against r²SCAN+rVV10": {"on_each_member's_sign": {"agree": 2, "disagree": 0}, "on_each_pair's_order": {"agree": 1, "disagree": 0}, "mean_difference": -0.438, "mean_absolute_difference_as_percent_of_the_mean_size": 23.0, "mean_absolute_difference_in_changes_between_members_as_percent_of_their_mean_size": 2.7}, "LDA against r²SCAN+rVV10": {"on_each_member's_sign": {"agree": 2, "disagree": 0}, "on_each_pair's_order": {"agree": 1, "disagree": 0}, "mean_difference": -0.489, "mean_absolute_difference_as_percent_of_the_mean_size": 25.7, "mean_absolute_difference_in_changes_between_members_as_percent_of_their_mean_size": 1.6}, "HSE06 against r²SCAN+rVV10": {"on_each_member's_sign": {"agree": 2, "disagree": 0}, "on_each_pair's_order": {"agree": 1, "disagree": 0}, "mean_difference": 0.517, "mean_absolute_difference_as_percent_of_the_mean_size": 27.2, "mean_absolute_difference_in_changes_between_members_as_percent_of_their_mean_size": 20.8}}}]}